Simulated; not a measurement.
{"formula": "CaMg3(CO3)4", "space_group": "R32", "property": "vacancy", "of": {"defect": "O vacancy", "site": ["O", "18f", 0.0106, 0.2088, 0.1826], "charge": 0}, "method": {"name": "r²SCAN supercell, relaxed in a fixed cell", "program": "dft", "known_error": "In 25 pure metals the vacancy's energy was 0.3 eV from the measured one on average and up to 1.1 eV off, and O's in twelve oxides 0.8 eV and up to 1.9; no alloy or metallic compound was checked, and of magnetic compounds only two oxides, whose O vacancies were 0.3 and 0.9 eV too high."}, "notes": ["It is in a supercell of 120 atoms that repeats every 11.3 Å.", "In the compound the chemical potential of O is at most its element's, and wherever it is lower, the vacancy costs less by as much.", "Only the neutral defect was calculated, though in a crystal with a gap a charged one may cost less.", "An element's sites are numbered in the order in which the structure lists them.", "The remaining notes are on the crystal's structure and ground state.", "The gap in r²SCAN is typically 20 to 30% too narrow, by our tests."], "values": {"formation_energy_with_its_atom_put_in_its_element_eV": 5.04, "the_same_with_no_atom_moved_eV": 5.38, "element_as": "O₂ molecules", "change_of_net_moment_muB": 0.0}, "structure": {"cell": {"a": 9.507, "c": 7.773}, "sites": [["Ca", "3a", 0, 0, 0], ["Mg", "9d", 0.5438, 0, 0], ["C", "3b", 0, 0, 0.5], ["C", "9e", 0.4553, 0, 0.5], ["O", "9e", 0.5909, 0, 0.5], ["O", "9e", 0.8649, 0, 0.5], ["O", "18f", 0.0106, 0.2088, 0.1826]], "relaxed_in": "r²SCAN", "starting_structure": "a measured one from the Crystallography Open Database"}, "ground_state": {"method": "r²SCAN", "program": "dft", "energy_above_hull_meV_per_atom": 5, "magnetic_order": "none"}, "notes_on_the_results": {"notes": ["Of the sites that DFT relaxed, the cheapest is O3.", "Relaxing moves the nearest atom, C, by 0.28 Å inwards. The distances that shorten by 0.4 Å or more, to under 3.6 Å, are 1 Ca–O from 3.16 to 2.72 Å and 1 C–Mg from 3.06 to 2.62 Å.", "The crystal's gap in r²SCAN is 5.69 eV, and the vacancy leaves 2.0 electrons in it, about 1.2 eV above the valence band, and 2.0 empty states in it, about 5.3 eV above the valence band.", "A learned potential (PET-OMat) gave DFT its first guesses, and found no other low minimum by pushing the atoms around this vacancy. From the undistorted crystal, DFT reached the same energy. Also relaxed: O1, 0.13 eV higher (its largest move is C's 0.30 Å and its highest filled level lies about 1.4 eV above the valence band); O2, 0.32 eV higher (its largest move is C's 0.21 Å and its highest filled level lies about 1.7 eV above the valence band)."]}, "run_times": {"this_property": ["The learned potential PET-OMat, relaxations of a supercell with a vacancy (119 atoms, 3 defect positions): 4.9 min on 16 vCPUs (AMD EPYC).", "r²SCAN relaxation in a fixed cell, 6 runs (8 k-points): from 39 s (119 atoms, 6 steps) to 56 s (119 atoms, 9 steps) on 16 vCPUs (AMD EPYC), summing to 4.9 min.", "r²SCAN single point, 15 runs (119 atoms): from 25 s (8 k-points) to 85 s (3×3×3 k-mesh) on 16 vCPUs (AMD EPYC), summing to 12 min.", "r²SCAN single point, 2 runs (20 atoms): 16 s (48 k-points) and 33 s (162 k-points) on 4 vCPUs (AMD EPYC).", "Together these used 6.0 vCPU-hours.", "Its runs, timed or not, include those on the perfect crystal, but not any shared ones behind its element's energy."]}}